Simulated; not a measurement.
{"formula": "Ca2MgAu9Zn2", "space_group": "C222", "property": "relaxed structure and formation energy", "method": {"name": "r²SCAN", "program": "dft", "known_error": "On alloys and other crystals with few anions or none in our tests, it missed measured formation enthalpies by 0.05 eV per atom and volumes by 1.5% on average. Its competing phases and elements may have used any of our builds. Put on one zero, their energies agreed within 0.13 meV per atom in nine of ten, but about one magnetic run in fifty ended in another state."}, "notes": ["A learned potential took the relaxation's first steps, and DFT finished it. No distortion of lower symmetry was looked for, except any that an order of spins or orbitals brings, so the crystal may be unstable against one.", "The values with spin–orbit coupling rest on a further run, with no atom moved. All the others leave it out.", "The hull is built from a list of measured and predicted phases of these elements, in the same method. Most of those were relaxed by a learned potential and then loosely by DFT, which in a few left the potential's cell as it was.", "In our tests the cohesive energies of 22 transition metals missed by 0.4 eV per atom on average, and a compound carries its elements' errors in proportion.", "The states at the Fermi level are averaged over about 0.1 eV.", "A label such as Au1 counts that element's sites, in the structure's order.", "Our list of phases has no other structure of this formula, so none was compared."], "structure": {"cell": {"a": 5.348, "b": 9.933, "c": 9.945}, "sites": [["Ca", "4k", 0.25, 0.25, 0.2551], ["Mg", "2a", 0, 0, 0], ["Au", "2c", 0.5, 0, 0.5], ["Au", "4k", 0.25, 0.25, 0.5562], ["Au", "4k", 0.25, 0.25, 0.9545], ["Au", "8l", 0.2485, 0.0502, 0.7564], ["Zn", "2b", 0, 0.5, 0], ["Zn", "2d", 0, 0, 0.5]], "relaxed_in": "r²SCAN", "before_relaxation": {"source": "a calculated one, made by putting other elements into a structure from the Materials Project or the Crystallography Open Database and relaxing it with the learned potential PET-OMat", "space_group": "C222", "cell": {"a": 5.392, "b": 10.061, "c": 10.028}, "sites": [["Ca", "4k", 0.25, 0.25, 0.2554], ["Mg", "2a", 0, 0, 0], ["Au", "2c", 0.5, 0, 0.5], ["Au", "4k", 0.25, 0.25, 0.5568], ["Au", "4k", 0.25, 0.25, 0.9546], ["Au", "8l", 0.249, 0.0506, 0.7567], ["Zn", "2b", 0, 0.5, 0], ["Zn", "2d", 0, 0, 0.5]]}}, "values": {"formation_energy_eV_per_atom": -0.531, "energy_above_hull_meV_per_atom": 5, "cohesive_energy_eV_per_atom": 3.36, "band_gap_eV": 0.0, "states_at_fermi_level_per_eV_per_atom": 0.24, "unenhanced_sommerfeld_coefficient_mJ_per_K2_per_mol_of_atoms": 0.57, "density_g_per_cm3": 12.62, "volume_Å3_per_atom": 18.87, "magnetic_order": "none", "formation_energy_with_spin_orbit_eV_per_atom": -0.534, "band_gap_with_spin_orbit_eV": 0.0, "states_at_fermi_level_with_spin_orbit_per_eV_per_atom": 0.27, "dimensions_of_bonding": 3, "is_polar": false, "nearest_neighbours_Å": {"Au–Zn": 2.67, "Mg–Zn": 2.67, "Au–Au": 2.8, "Ca–Au": 2.98}, "neighbours": {"Ca": "12 Au at 2.98 to 3.39 Å", "Mg": "2 Zn at 2.67 Å and 8 Au (4 at 2.81 and 4 at 2.86 Å)", "Au1": "2 Zn at 2.67 Å and 8 Au (4 at 2.88 and 4 at 2.93 Å)", "Au2": "6 Au (2 at 2.81, 2 at 2.88 and 2 at 2.90 Å), 2 Zn at 2.88 Å and 3 Ca (1 at 2.99 and 2 at 3.27 Å)", "Au3": "4 Au (2 at 2.80 and 2 at 2.82 Å), 2 Mg at 2.86 Å, 2 Zn at 2.86 Å and 3 Ca (1 at 2.99 and 2 at 3.39 Å)", "Au4": "5 Au at 2.80 to 2.93 Å, 1 Mg at 2.81 Å, 2 Zn at 2.82 and 2.92 Å and 3 Ca (1 at 2.98, 1 at 3.33 and 1 at 3.34 Å)", "Zn1": "2 Mg at 2.67 Å and 8 Au (4 at 2.82 and 4 at 2.86 Å)", "Zn2": "10 Au (2 at 2.67, 4 at 2.88 and 4 at 2.92 Å)"}, "shortest_distances_of_other_pairs_Å": {"Ca–Zn": 3.73, "Ca–Mg": 3.79}, "lowest_mixture_of_other_formulas": [{"formula": "Ca2Au6Zn3", "space_group": "R-3c", "share_of_atoms": 0.349, "formation_energy_eV_per_atom": -0.567, "structure_is_by_analogy": true}, {"formula": "CaMgAu5", "space_group": "I-4m2", "share_of_atoms": 0.333, "formation_energy_eV_per_atom": -0.572, "structure_is_from": "our own calculations"}, {"formula": "Ca2Au9Zn3", "space_group": "C2/c", "share_of_atoms": 0.222, "formation_energy_eV_per_atom": -0.488, "structure_is_from": "Alexandria"}, {"formula": "MgAu3", "space_group": "Cmcm", "share_of_atoms": 0.095, "formation_energy_eV_per_atom": -0.408, "structure_is_from": "the Materials Project"}], "energy_above_that_mixture_meV_per_atom": 5}, "notes_on_the_results": {"notes": ["The formation energy is relative to fcc Ca, hcp Mg, fcc Au and hcp Zn.", "No lower state came from starting with parallel spins."]}, "run_times": {"relaxation_and_ground_state": ["The learned potential PET-MAD, first guess at the structure, which DFT may not use (14 atoms): 9 s on 4 vCPUs (Intel Xeon).", "r²SCAN single point, 2 runs (14 atoms): 44 s (144 k-points, light settings) and 49 s (48 k-points, spin-polarised) on 4 vCPUs (Intel Xeon).", "r²SCAN single point, 3 runs (14 atoms): from 19 s (144 k-points, spin-polarised, light settings) to 31 s (405 k-points) on 16 vCPUs (Intel Xeon), summing to 77 s.", "r²SCAN relaxation, 2 runs (14 atoms, 4 steps): 15 s (180 k-points) and 36 s (405 k-points) on 16 vCPUs.", "r²SCAN single point with band energies (14 atoms, 180 k-points, bands at 148 k-points): 72 s on 16 vCPUs (Intel Xeon).", "r²SCAN single point with density of states (14 atoms, 81 k-points, 648-point k-mesh for the density of states): 30 s on 16 vCPUs (Intel Xeon).", "r²SCAN+SOC single point with density of states (14 atoms, 81 k-points, 648-point k-mesh for the density of states): 2.6 min on 16 vCPUs (Intel Xeon).", "Together these used 1.8 vCPU-hours."]}}